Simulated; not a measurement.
{"formula": "MnNiAs4", "space_group": "P2/m", "property": "magnetic ground state among collinear orders", "method": {"name": "r²SCAN", "program": "dft", "known_error": "On metals of V to Ni other than oxides and halides in our tests, it told rightly whether a magnet has a net moment or is an antiferromagnet in 82 of 96, made strong magnets' net moments 14% too large on average, and gave moments to 13 of 22 that have no magnetic order. Its competing phases and elements may have used one too. Put on one zero, their energies agreed within 0.13 meV per atom in nine of ten, but about one magnetic run in fifty ended in another state."}, "notes": ["The moments are spins alone, and a site's is that within a sphere whose radius is about 0.4 of its atom's shortest bond.", "A label such as As1 counts that element's sites, in the structure's order.", "Plain r²SCAN's moments in the antiferromagnetic metals that we tested were about right where the measured ones are large, but 1 to 2 μB too high where those are about 2 μB or less. Plain r²SCAN also gives moments, small or large, to many metals that have no magnetic order."], "caution": "Some of these results are doubtful; see the notes after them.", "values": {"magnetic_order": "antiferromagnetic", "kind_of_order_is_decided_in_this_method": true, "net_moment_μB_per_formula_unit": 0.0, "site_moments_μB": {"Mn": [3.05, -3.05], "As1": [0.06, -0.06], "As2": [0.09, -0.09]}, "list_of_orders": [{"order": "the ground state's order (spins opposed in none of the Mn–Mn pairs at 3.47 Å, all at 4.96 Å and all at 5.94 Å)", "energy_meV_per_magnetic_atom": -43}, {"order": "spins opposed in none of the Mn–Mn pairs at 3.47 Å, all at 4.96 Å and half at 5.94 Å", "energy_meV_per_magnetic_atom": -35}, {"order": "spins opposed in none of the Mn–Mn pairs at 3.47 Å, all at 4.96 Å and none at 5.94 Å", "energy_meV_per_magnetic_atom": -23}, {"order": "parallel spins", "energy_meV_per_magnetic_atom": 0}, {"order": "spins opposed in all of the Mn–Mn pairs at 3.47 Å, none at 4.96 Å and none at 5.94 Å", "energy_meV_per_magnetic_atom": 9.2}]}, "structure": {"cell": {"a": 4.97, "b": 3.476, "c": 5.971, "beta": 90.11}, "sites": [["Mn", "1a", 0, 0, 0], ["Ni", "1h", 0.5, 0.5, 0.5], ["As", "2m", 0.2002, 0, 0.38], ["As", "2n", 0.315, 0.5, 0.8637]], "relaxed_in": "r²SCAN", "starting_structure": "a calculated one from the Open Quantum Materials Database"}, "ground_state": {"method": "r²SCAN", "program": "dft", "energy_above_hull_meV_per_atom": 27}, "notes_on_the_results": {"notes": ["By their coarse meshes of k-points, the list's energies can be several meV off.", "The crystal's relaxation moved far from the starting structure.", "Spins are parallel out to 3.48 Å, and opposed in all of the Mn–Mn pairs at 4.97 Å and in all at 5.97 Å. The spins form alternating (101) layers, 3.8 Å apart.", "This is the lowest state found from 15 collinear starts. The list's distances and energies, per Mn, are from rougher runs with fewer k-points, on the structure relaxed from parallel spins. With the two compared states relaxed and with the full k-points, this state lies 47 meV per Mn below parallel spins. The list leaves out further states, from +14.9 up."]}}